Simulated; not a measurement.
{"material": "Cd on H-terminated diamond(001)", "family": "contacts to diamond", "design": {"semiconductor": "diamond", "face": "(001)", "contact": "Cd", "termination": "H"}, "name": "Cd on H-terminated diamond(001)", "semiconductor": "diamond", "semiconductor_face": "(001)", "contact": "Cd", "contact_structure": "hcp", "contact_space_group": "P6_3/mmc", "spin": "none, so any magnetic order is left out", "terminating_element": "H", "segregated_element": null, "method": "Periodic cells of alternating semiconductor and contact, each with two interfaces and its own orientation of the contact, which takes the strain. The learned potential PET-MAD chose each cell's endings and arrangement. Our DFT code then relaxed all but the semiconductor's middle in r²SCAN (PAW, 480 eV). The shape in which cell 2 was searched couldn't hold the diamond's dimers in straight rows, so after its relaxation it was doubled, its dimers were aligned, and the potential and then r²SCAN relaxed it again, on the same k-points. A barrier joins r²SCAN's Fermi level to the bulk's HSE06 band edges through the electrostatic potential in that middle, with spin–orbit coupling in the valence edge. It and the interface energy are means of the cell's two interfaces. The interface energy is against the bulk semiconductor and the strained contact, whose strain energy is the learned potential's, at the chemical potentials given, which are in the middle of any range that is left free, and against the pure element for any added atoms. That with no reservoir has each cell at the potentials that favour it least, of those that the two crystals allow. A relaxation has settled once its forces are under 0.12 eV/Å and the next step promises under 0.03 eV, or once they are under 0.35 eV/Å and two steps have gained under 0.03 eV.", "check_against_measurements": {"summary": "This method failed its comparison with measurements on such contacts. Against published hole barriers of 38 contacts on bare or terminated diamond, it was 0.62 eV off (root mean square), and 0.31 eV too high on average. The difference between two contacts or terminations was 0.66 eV off, which ties with the 0.67 eV of predicting none. Compounds and interface energies are unchecked. That comparison came before terminated faces were made to keep their order, and a rerun of most of those cases was no better. The calculated gap is 5.30 eV, against a measured 5.47 (as quoted by Baumann and Nemanich, Journal of Applied Physics 83, 2072, 1998). So these values are this method's, and aren't known to be a real contact's.", "properties": {}}, "notes": ["every interface is clean and at 0 K; the search lets the outer 3 to 4 Å of each crystal mix, which for a reactive metal can take up most or all of the contact, as that may be only 11 Å thick", "the search is short and can miss the lowest arrangement, and the barriers have no image lowering or band bending", "the k-mesh is shifted to leave out the zone's centre, so states at a band's very edge aren't sampled; a negative barrier means that the Fermi level lies in the band, and its size is rough", "VASP supplied the band edges' small steps from the k-mesh to the true extrema, and the spin–orbit shift", "each face has one terminating atom for each of its outer atoms, and the search favoured arrangements that keep that layer on it under the contact"], "caution": "Some of these results are doubtful; see the notes after them.", "electron_barrier_eV": 4.85, "hole_barrier_eV": 0.44, "hse06_band_gap_eV": 5.3, "interface_energy_J_per_m2": 0.42, "interface_energy_with_no_reservoir_J_per_m2": 0.42, "values_are": "means over the cells", "cells_without_a_result": 0, "barrier_standard_error_eV": 0.1, "barrier_standard_error_is": "from the 0.14 eV by which such a contact's cells usually scatter", "chemical_potentials_against_the_elements_eV": {"C": 0.0, "Cd": 0.0}, "cells": [{"contact_face": "(0001)", "contact_strains_percent": [-2.0, -3.0], "area_angstrom2": 50.7, "formula": "C160H16Cd42", "electron_barrier_eV": 4.82, "hole_barrier_eV": 0.48, "interface_energy_J_per_m2": 0.41, "k_mesh": [6, 4, 1], "largest_force_eV_per_angstrom": 0.327, "relaxation_settled": true, "thickest_mixed_layer_angstrom": 0.0, "contact_atoms": 42, "contact_atoms_over_3.6_angstrom_from_the_semiconductors": 42, "structure_from_the_learned_potential": {"lattice_angstrom": [[-5.035, 0.0, 0.0], [-2.518, -10.071, 0.0], [-1.934, -5.005, 40.478]], "species": ["Cd", "Cd", "Cd", "Cd", "Cd", "Cd", "Cd", "Cd", "Cd", "Cd", "Cd", "Cd", "Cd", "Cd", "H", "H", "H", "H", "H", "H", "H", "H", "C", "C", "C", "C", "C", "C", "C", "C", "C", "C", "C", "C", "C", "C", "C", "C", "C", "C", "C", "C", "C", "C", "C", "C", "C", "C", "C", "C", "C", "C", "C", "C", "C", "C", "C", "C", "C", "C", "C", "C", "C", "C", "C", "C", "C", "C", "C", "C", "C", "C", "C", "C", "C", "C", "C", "C", "C", "C", "C", "C", "C", "C", "C", "C", "C", "C", "C", "C", "C", "C", "C", "C", "C", "C", "C", "C", "C", "C", "C", "C", "C", "C", "C", "C", "C", "C", "C", "C", "C", "C", "C", "C", "C", "C", "C", "C", "C", "C", "C", "C", "C", "C", "C", "C", "C", "C", "C", "C", "C", "C", "C", "C", "C", "C", "C", "C", "C", "C", "C", "C", "C", "C", "C", "C", "C", "C", "C", "C", "C", "C", "C", "C", "C", "C", "C", "C", "C", "C", "C", "C", "C", "C", "C", "C", "C", "C", "C", "C", "C", "C", "C", "C", "C", "C", "C", "C", "C", "C", "C", "C", "H", "H", "H", "H", "H", "H", "H", "H", "Cd", "Cd", "Cd", "Cd", "Cd", "Cd", "Cd", "Cd", "Cd", "Cd", "Cd", "Cd", "Cd", "Cd", "Cd", "Cd", "Cd", "Cd", "Cd", "Cd", "Cd", "Cd", "Cd", "Cd", "Cd", "Cd", "Cd", "Cd"], "cartesian_positions_angstrom": [[-5.974, -6.601, -15.283], [-0.94, -3.723, -15.289], [-5.975, -9.477, -15.285], [-0.94, -0.845, -15.278], [-3.457, -2.285, -15.265], [-3.458, -8.039, -15.264], [-3.457, -5.16, -15.255], [-2.613, -6.598, -12.332], [-2.612, -3.718, -12.233], [-2.615, -9.483, -12.294], [-2.614, -0.846, -12.322], [-5.131, -2.289, -12.296], [-5.132, -5.158, -12.297], [-5.133, -8.038, -12.233], [-3.769, -2.53, -8.936], [-3.767, -5.022, -8.935], [-6.306, -7.568, -8.938], [-1.258, -2.535, -8.932], [-1.247, -5.024, -8.933], [-6.278, -10.052, -8.939], [-3.771, -10.055, -8.936], [-3.775, -7.567, -8.939], [-3.774, -4.586, -7.933], [-3.773, -2.968, -7.935], [-3.774, -8.001, -7.936], [-6.291, -8.0, -7.934], [-1.256, -4.584, -7.934], [-3.769, -9.618, -7.935], [-1.255, -2.97, -7.93], [-6.287, -9.616, -7.937], [-5.035, -4.942, -7.129], [-2.516, -4.94, -7.127], [-5.032, -7.646, -7.124], [-5.031, -2.612, -7.127], [-2.514, -7.642, -7.127], [-2.515, -2.611, -7.126], [-2.511, -9.974, -7.124], [-5.029, -9.973, -7.126], [-5.027, -6.292, -6.311], [-2.517, -6.291, -6.31], [-2.518, -1.256, -6.314], [-5.035, -1.26, -6.316], [-2.516, -3.777, -6.136], [-5.035, -3.777, -6.14], [-5.031, -8.808, -6.136], [-2.513, -8.808, -6.138], [-1.258, -1.252, -5.386], [-6.289, -6.294, -5.388], [-3.776, -1.256, -5.388], [-3.772, -6.293, -5.382], [-6.29, -8.809, -5.29], [-1.257, -3.776, -5.29], [-3.774, -8.809, -5.289], [-3.777, -3.772, -5.287], [-1.257, -2.507, -4.448], [-3.778, -0.007, -4.447], [-6.293, -7.541, -4.448], [-1.259, -5.044, -4.448], [-3.777, -7.543, -4.445], [-3.777, -5.044, -4.448], [-1.256, -0.006, -4.446], [-3.779, -2.5, -4.447], [-5.036, -10.071, -3.561], [-5.036, -7.553, -3.561], [-5.036, -5.036, -3.561], [-2.518, -10.071, -3.561], [-2.518, -7.553, -3.561], [-2.518, -5.036, -3.561], [-2.518, -2.518, -3.561], [-5.036, -2.518, -3.561], [-5.036, -8.812, -2.67], [-5.036, -6.294, -2.67], [-5.036, -3.777, -2.67], [-2.518, -8.812, -2.67], [-2.518, -6.294, -2.67], [-2.518, -3.777, -2.67], [-2.518, -1.259, -2.67], [-5.036, -1.259, -2.67], [-1.259, -1.259, -1.78], [-3.777, -8.812, -1.78], [-3.777, -6.294, -1.78], [-3.777, -1.259, -1.78], [-6.294, -8.812, -1.78], [-6.294, -6.294, -1.78], [-1.259, -3.777, -1.78], [-3.777, -3.777, -1.78], [-3.777, -10.071, -0.89], [-3.777, -7.553, -0.89], [-3.777, -5.036, -0.89], [-3.777, 0.0, -0.89], [-6.294, -7.553, -0.89], [-6.294, -5.036, -0.89], [-1.259, -2.518, -0.89], [-3.777, -2.518, -0.89], [-5.036, -2.518, 0.0], [-2.518, -10.071, 0.0], [-2.518, -7.553, 0.0], [-2.518, -2.518, 0.0], [-5.036, -10.071, 0.0], [-5.036, -7.553, 0.0], [-5.036, -5.036, 0.0], [-2.518, -5.036, 0.0], [-5.036, -1.259, 0.89], [-2.518, -8.812, 0.89], [-2.518, -6.294, 0.89], [-2.518, -1.259, 0.89], [-5.036, -8.812, 0.89], [-5.036, -6.294, 0.89], [-5.036, -3.777, 0.89], [-2.518, -3.777, 0.89], [-3.777, -3.777, 1.78], [-3.777, -1.259, 1.78], [-6.294, -8.812, 1.78], [-1.259, -3.777, 1.78], [-1.259, -1.259, 1.78], [-3.777, -8.812, 1.78], [-3.777, -6.294, 1.78], [-6.294, -6.294, 1.78], [-3.777, -2.518, 2.67], [-6.294, -10.071, 2.67], [-6.294, -7.553, 2.67], [-1.259, -2.518, 2.67], [-3.777, -10.071, 2.67], [-3.777, -7.553, 2.67], [-3.777, -5.036, 2.67], [-1.259, -5.036, 2.67], [-2.518, -5.036, 3.561], [-2.518, -2.518, 3.561], [-5.036, -10.071, 3.561], [-5.036, -5.036, 3.561], [-5.036, -2.518, 3.561], [-2.518, -10.071, 3.561], [-2.518, -7.553, 3.561], [-5.036, -7.553, 3.561], [-5.033, -6.281, 4.448], [-5.035, -8.825, 4.453], [-2.519, -1.246, 4.451], [-2.514, -3.791, 4.449], [-2.512, -6.281, 4.451], [-2.516, -8.825, 4.451], [-5.037, -3.79, 4.447], [-5.036, -1.247, 4.449], [-6.29, -6.283, 5.341], [-3.774, -6.281, 5.338], [-1.258, -3.79, 5.341], [-3.776, -3.791, 5.337], [-3.778, -1.246, 5.343], [-1.259, -1.241, 5.344], [-6.294, -8.826, 5.345], [-3.774, -8.825, 5.345], [-3.777, -2.519, 6.18], [-6.293, -7.554, 6.18], [-1.258, -2.518, 6.179], [-3.778, -7.551, 6.182], [-1.259, -5.036, 6.28], [-3.777, -5.037, 6.279], [-6.288, -10.072, 6.286], [-1.261, 0.002, 6.287], [-2.518, -2.512, 7.029], [-5.036, -2.514, 7.03], [-2.517, -7.545, 7.032], [-5.037, -7.55, 7.036], [-5.035, -5.031, 7.208], [0.001, 0.004, 7.21], [-2.519, -5.032, 7.209], [-5.033, -10.064, 7.216], [-5.034, -1.351, 8.022], [-5.034, -3.677, 8.021], [-2.514, -1.349, 8.02], [-2.52, -8.71, 8.025], [-5.036, -6.383, 8.021], [-2.515, -3.675, 8.019], [-2.517, -6.383, 8.025], [-5.039, -8.712, 8.028], [-1.257, -3.322, 8.835], [-3.772, -1.704, 8.831], [-6.297, -8.353, 8.834], [-3.778, -6.74, 8.834], [-3.78, -8.354, 8.833], [-6.293, -6.739, 8.836], [-3.775, -3.319, 8.832], [-1.258, -1.707, 8.834], [-1.258, -3.75, 9.84], [-6.297, -8.79, 9.836], [-3.773, -1.279, 9.838], [-3.783, -8.787, 9.836], [-3.777, -6.318, 9.842], [-6.297, -6.305, 9.84], [-3.778, -3.754, 9.835], [-1.261, -1.274, 9.837], [-0.346, -1.504, 13.097], [-2.864, -8.701, 13.105], [-2.864, -2.945, 13.087], [-5.382, -7.26, 13.092], [-2.864, -5.827, 13.148], [-5.382, -4.378, 13.163], [-2.863, -0.067, 13.213], [-4.555, -8.706, 16.097], [-4.556, -5.832, 16.094], [-2.037, -1.516, 16.102], [-2.039, -4.391, 16.096], [-4.556, -2.952, 16.117], [-2.038, -7.27, 16.124], [-4.557, -0.076, 16.119], [-2.882, -5.843, 19.13], [-5.399, -4.406, 19.112], [-2.881, -2.966, 19.128], [-2.882, -8.721, 19.135], [-5.399, -7.282, 19.127], [-0.364, -1.528, 19.141], [-2.881, -0.089, 19.115], [-4.567, -5.843, 22.178], [-2.049, -4.404, 22.176], [-4.567, -2.966, 22.175], [-4.568, -8.721, 22.181], [-2.049, -7.281, 22.189], [-2.05, -1.527, 22.198], [-4.566, -0.088, 22.175]]}, "structure_relaxed_in_r2scan": {"lattice_angstrom": [[-5.035, 0.0, 0.0], [-2.518, -10.071, 0.0], [-1.949, -4.981, 40.366]], "species": ["Cd", "Cd", "Cd", "Cd", "Cd", "Cd", "Cd", "Cd", "Cd", "Cd", "Cd", "Cd", "Cd", "Cd", "H", "H", "H", "H", "H", "H", "H", "H", "C", "C", "C", "C", "C", "C", "C", "C", "C", "C", "C", "C", "C", "C", "C", "C", "C", "C", "C", "C", "C", "C", "C", "C", "C", "C", "C", "C", "C", "C", "C", "C", "C", "C", "C", "C", "C", "C", "C", "C", "C", "C", "C", "C", "C", "C", "C", "C", "C", "C", "C", "C", "C", "C", "C", "C", "C", "C", "C", "C", "C", "C", "C", "C", "C", "C", "C", "C", "C", "C", "C", "C", "C", "C", "C", "C", "C", "C", "C", "C", "C", "C", "C", "C", "C", "C", "C", "C", "C", "C", "C", "C", "C", "C", "C", "C", "C", "C", "C", "C", "C", "C", "C", "C", "C", "C", "C", "C", "C", "C", "C", "C", "C", "C", "C", "C", "C", "C", "C", "C", "C", "C", "C", "C", "C", "C", "C", "C", "C", "C", "C", "C", "C", "C", "C", "C", "C", "C", "C", "C", "C", "C", "C", "C", "C", "C", "C", "C", "C", "C", "C", "C", "C", "C", "C", "C", "C", "C", "C", "C", "H", "H", "H", "H", "H", "H", "H", "H", "Cd", "Cd", "Cd", "Cd", "Cd", "Cd", "Cd", "Cd", "Cd", "Cd", "Cd", "Cd", "Cd", "Cd", "Cd", "Cd", "Cd", "Cd", "Cd", "Cd", "Cd", "Cd", "Cd", "Cd", "Cd", "Cd", "Cd", "Cd"], "cartesian_positions_angstrom": [[-5.959, -6.605, -15.221], [-0.925, -3.728, -15.225], [-5.96, -9.482, -15.218], [-0.924, -0.851, -15.208], [-3.442, -2.289, -15.196], [-3.443, -8.045, -15.197], [-3.443, -5.166, -15.189], [-2.63, -6.592, -12.192], [-2.632, -3.718, -12.199], [-2.629, -9.464, -12.184], [-2.631, -0.834, -12.166], [-5.15, -2.273, -12.178], [-5.149, -5.152, -12.146], [-5.147, -8.026, -12.179], [-3.776, -2.541, -8.957], [-3.777, -5.015, -8.956], [-6.292, -7.573, -8.956], [-1.258, -2.54, -8.956], [-1.26, -5.015, -8.957], [-6.293, -10.048, -8.952], [-3.774, -10.047, -8.951], [-3.776, -7.573, -8.955], [-3.776, -4.589, -7.947], [-3.775, -2.966, -7.948], [-3.775, -7.999, -7.946], [-6.293, -7.999, -7.947], [-1.258, -4.589, -7.948], [-3.774, -9.623, -7.941], [-1.258, -2.965, -7.947], [-6.292, -9.623, -7.942], [-5.035, -4.948, -7.136], [-2.517, -4.948, -7.136], [-5.035, -7.643, -7.135], [-5.034, -2.609, -7.136], [-2.516, -7.643, -7.134], [-2.517, -2.608, -7.135], [-2.514, -9.982, -7.131], [-5.033, -9.982, -7.131], [-5.032, -6.294, -6.322], [-2.516, -6.295, -6.322], [-2.517, -1.261, -6.323], [-5.036, -1.261, -6.323], [-2.519, -3.778, -6.145], [-5.035, -3.778, -6.145], [-5.033, -8.811, -6.142], [-2.516, -8.811, -6.142], [-1.259, -1.257, -5.394], [-6.292, -6.296, -5.395], [-3.777, -1.257, -5.394], [-3.774, -6.296, -5.392], [-6.292, -8.813, -5.293], [-1.259, -3.777, -5.295], [-3.774, -8.813, -5.293], [-3.777, -3.776, -5.294], [-1.259, -2.509, -4.453], [-3.776, -0.008, -4.45], [-6.294, -7.546, -4.451], [-1.259, -5.045, -4.453], [-3.776, -7.547, -4.45], [-3.777, -5.043, -4.452], [-1.259, -0.008, -4.45], [-3.776, -2.509, -4.452], [-5.036, -10.071, -3.561], [-5.036, -7.553, -3.561], [-5.036, -5.036, -3.561], [-2.518, -10.071, -3.561], [-2.518, -7.553, -3.561], [-2.518, -5.036, -3.561], [-2.518, -2.518, -3.561], [-5.036, -2.518, -3.561], [-5.036, -8.812, -2.67], [-5.036, -6.294, -2.67], [-5.036, -3.777, -2.67], [-2.518, -8.812, -2.67], [-2.518, -6.294, -2.67], [-2.518, -3.777, -2.67], [-2.518, -1.259, -2.67], [-5.036, -1.259, -2.67], [-1.259, -1.259, -1.78], [-3.777, -8.812, -1.78], [-3.777, -6.294, -1.78], [-3.777, -1.259, -1.78], [-6.294, -8.812, -1.78], [-6.294, -6.294, -1.78], [-1.259, -3.777, -1.78], [-3.777, -3.777, -1.78], [-3.777, -10.071, -0.89], [-3.777, -7.553, -0.89], [-3.777, -5.036, -0.89], [-3.777, 0.0, -0.89], [-6.294, -7.553, -0.89], [-6.294, -5.036, -0.89], [-1.259, -2.518, -0.89], [-3.777, -2.518, -0.89], [-5.036, -2.518, 0.0], [-2.518, -10.071, 0.0], [-2.518, -7.553, 0.0], [-2.518, -2.518, 0.0], [-5.036, -10.071, 0.0], [-5.036, -7.553, 0.0], [-5.036, -5.036, 0.0], [-2.518, -5.036, 0.0], [-5.036, -1.259, 0.89], [-2.518, -8.812, 0.89], [-2.518, -6.294, 0.89], [-2.518, -1.259, 0.89], [-5.036, -8.812, 0.89], [-5.036, -6.294, 0.89], [-5.036, -3.777, 0.89], [-2.518, -3.777, 0.89], [-3.777, -3.777, 1.78], [-3.777, -1.259, 1.78], [-6.294, -8.812, 1.78], [-1.259, -3.777, 1.78], [-1.259, -1.259, 1.78], [-3.777, -8.812, 1.78], [-3.777, -6.294, 1.78], [-6.294, -6.294, 1.78], [-3.777, -2.518, 2.67], [-6.294, -10.071, 2.67], [-6.294, -7.553, 2.67], [-1.259, -2.518, 2.67], [-3.777, -10.071, 2.67], [-3.777, -7.553, 2.67], [-3.777, -5.036, 2.67], [-1.259, -5.036, 2.67], [-2.518, -5.036, 3.561], [-2.518, -2.518, 3.561], [-5.036, -10.071, 3.561], [-5.036, -5.036, 3.561], [-5.036, -2.518, 3.561], [-2.518, -10.071, 3.561], [-2.518, -7.553, 3.561], [-5.036, -7.553, 3.561], [-5.036, -6.28, 4.451], [-5.035, -8.826, 4.451], [-2.517, -1.245, 4.451], [-2.517, -3.79, 4.45], [-2.517, -6.281, 4.452], [-2.518, -8.826, 4.451], [-5.036, -3.79, 4.452], [-5.035, -1.245, 4.451], [-6.294, -6.28, 5.343], [-3.777, -6.281, 5.341], [-1.259, -3.791, 5.342], [-3.776, -3.791, 5.34], [-3.776, -1.246, 5.34], [-1.258, -1.245, 5.34], [-6.294, -8.826, 5.34], [-3.776, -8.825, 5.34], [-3.776, -2.518, 6.178], [-6.296, -7.554, 6.18], [-1.259, -2.517, 6.179], [-3.779, -7.553, 6.179], [-1.26, -5.035, 6.291], [-3.777, -5.035, 6.288], [-6.292, -10.071, 6.288], [-1.259, 0.001, 6.287], [-2.518, -2.517, 7.03], [-5.035, -2.516, 7.029], [-2.52, -7.55, 7.031], [-5.037, -7.549, 7.032], [-5.035, -5.039, 7.216], [0.001, 0.0, 7.213], [-2.519, -5.04, 7.216], [-5.034, -10.07, 7.216], [-5.036, -1.347, 8.022], [-5.034, -3.688, 8.019], [-2.517, -1.348, 8.023], [-2.519, -8.722, 8.019], [-5.035, -6.383, 8.03], [-2.517, -3.689, 8.019], [-2.518, -6.386, 8.03], [-5.036, -8.72, 8.022], [-1.258, -3.327, 8.826], [-3.777, -1.703, 8.833], [-6.296, -8.357, 8.827], [-3.777, -6.734, 8.843], [-3.776, -8.357, 8.827], [-6.294, -6.735, 8.841], [-3.776, -3.326, 8.826], [-1.258, -1.704, 8.833], [-1.259, -3.754, 9.834], [-6.295, -8.783, 9.836], [-3.777, -1.275, 9.841], [-3.777, -8.783, 9.836], [-3.778, -6.305, 9.851], [-6.293, -6.306, 9.849], [-3.776, -3.753, 9.834], [-1.258, -1.276, 9.841], [-0.338, -1.522, 13.044], [-2.855, -8.716, 13.042], [-2.857, -2.963, 13.072], [-5.374, -7.276, 13.082], [-2.857, -5.839, 13.041], [-5.375, -4.399, 13.052], [-2.856, -0.084, 13.07], [-4.568, -8.707, 16.074], [-4.569, -5.83, 16.082], [-2.051, -1.515, 16.073], [-2.052, -4.392, 16.076], [-4.569, -2.952, 16.103], [-2.052, -7.269, 16.102], [-4.571, -0.075, 16.101], [-2.871, -5.834, 19.073], [-5.389, -4.397, 19.055], [-2.87, -2.957, 19.086], [-2.871, -8.712, 19.084], [-5.388, -7.274, 19.09], [-0.354, -1.519, 19.095], [-2.87, -0.08, 19.05], [-4.572, -5.84, 22.179], [-2.054, -4.4, 22.158], [-4.572, -2.963, 22.16], [-4.573, -8.718, 22.162], [-2.054, -7.277, 22.178], [-2.055, -1.523, 22.193], [-4.571, -0.084, 22.167]]}}, {"contact_face": "(0001)", "contact_strains_percent": [1.9, -2.0], "area_angstrom2": 76.1, "formula": "C240H24Cd60", "electron_barrier_eV": 4.89, "hole_barrier_eV": 0.41, "interface_energy_J_per_m2": 0.43, "k_mesh": [6, 2, 1], "largest_force_eV_per_angstrom": 0.282, "relaxation_settled": true, "thickest_mixed_layer_angstrom": 0.0, "contact_atoms": 60, "contact_atoms_over_3.6_angstrom_from_the_semiconductors": 60, "structure_from_the_learned_potential": {"lattice_angstrom": [[-5.035, 0.0, 0.0], [-5.035, -15.106, 0.0], [0.59, -0.279, 39.878]], "species": ["Cd", "Cd", "Cd", "Cd", "Cd", "Cd", "Cd", "Cd", "Cd", "Cd", "H", "H", "H", "H", "H", "H", "C", "C", "C", "C", "C", "C", "C", "C", "C", "C", "C", "C", "C", "C", "C", "C", "C", "C", "C", "C", "C", "C", "C", "C", "C", "C", "C", "C", "C", "C", "C", "C", "C", "C", "C", "C", "C", "C", "C", "C", "C", "C", "C", "C", "C", "C", "C", "C", "C", "C", "C", "C", "C", "C", "C", "C", "C", "C", "C", "C", "C", "C", "C", "C", "C", "C", "C", "C", "C", "C", "C", "C", "C", "C", "C", "C", "C", "C", "C", "C", "C", "C", "C", "C", "C", "C", "C", "C", "C", "C", "C", "C", "C", "C", "C", "C", "C", "C", "C", "C", "C", "C", "C", "C", "C", "C", "C", "C", "C", "C", "C", "C", "C", "C", "C", "C", "C", "C", "C", "C", "H", "H", "H", "H", "H", "H", "Cd", "Cd", "Cd", "Cd", "Cd", "Cd", "Cd", "Cd", "Cd", "Cd", "Cd", "Cd", "Cd", "Cd", "Cd", "Cd", "Cd", "Cd", "Cd", "Cd", "Cd", "Cd", "Cd", "Cd", "Cd", "Cd", "Cd", "Cd", "Cd", "Cd", "H", "H", "H", "H", "H", "H", "C", "C", "C", "C", "C", "C", "C", "C", "C", "C", "C", "C", "C", "C", "C", "C", "C", "C", "C", "C", "C", "C", "C", "C", "C", "C", "C", "C", "C", "C", "C", "C", "C", "C", "C", "C", "C", "C", "C", "C", "C", "C", "C", "C", "C", "C", "C", "C", "C", "C", "C", "C", "C", "C", "C", "C", "C", "C", "C", "C", "C", "C", "C", "C", "C", "C", "C", "C", "C", "C", "C", "C", "C", "C", "C", "C", "C", "C", "C", "C", "C", "C", "C", "C", "C", "C", "C", "C", "C", "C", "C", "C", "C", "C", "C", "C", "C", "C", "C", "C", "C", "C", "C", "C", "C", "C", "C", "C", "C", "C", "C", "C", "C", "C", "C", "C", "C", "C", "C", "C", "H", "H", "H", "H", "H", "H", "Cd", "Cd", "Cd", "Cd", "Cd", "Cd", "Cd", "Cd", "Cd", "Cd", "Cd", "Cd", "Cd", "Cd", "Cd", "Cd", "Cd", "Cd", "Cd", "Cd"], "cartesian_positions_angstrom": [[-4.264, 0.234, -16.048], [-4.264, -2.788, -16.047], [-6.781, -4.298, -16.032], [-1.746, -1.277, -16.037], [-4.266, -5.81, -16.041], [-2.623, 0.229, -13.151], [-2.624, -2.788, -13.153], [-5.142, -4.3, -13.117], [-2.624, -5.809, -13.169], [-5.141, -1.278, -13.137], [-6.277, -6.284, -9.824], [-3.781, -6.287, -9.826], [-6.272, -3.781, -9.83], [-3.787, -3.785, -9.824], [-1.236, -1.26, -9.833], [-3.794, -1.257, -9.826], [-5.837, -6.292, -8.82], [-4.221, -6.295, -8.823], [-5.837, -3.776, -8.825], [-4.223, -1.257, -8.821], [-4.223, -3.779, -8.82], [-0.805, -1.259, -8.827], [-6.192, -5.03, -8.016], [-3.861, 0.004, -8.015], [-3.866, -5.036, -8.015], [-1.162, -0.0, -8.016], [-3.862, -2.517, -8.015], [-1.163, -2.517, -8.017], [-2.512, 0.002, -7.204], [-2.512, -2.518, -7.205], [-2.511, -5.031, -7.197], [-5.029, -5.036, -7.026], [0.006, 0.006, -7.026], [-5.03, -2.518, -7.027], [-2.515, -1.258, -6.285], [-5.036, -6.292, -6.175], [-2.512, -3.771, -6.27], [-2.516, -6.29, -6.272], [-5.033, -3.775, -6.172], [-5.032, -1.256, -6.184], [-3.764, -1.259, -5.335], [-1.264, -1.258, -5.336], [-3.764, -6.293, -5.338], [-6.306, -6.292, -5.336], [-3.765, -3.782, -5.331], [-1.263, -3.779, -5.328], [-1.267, -2.516, -4.448], [-3.768, -2.518, -4.45], [-3.769, -0.001, -4.449], [-1.267, 0.001, -4.45], [-6.303, -5.038, -4.447], [-3.767, -5.039, -4.447], [-5.036, -5.036, -3.561], [-5.036, -2.518, -3.561], [-2.518, -5.036, -3.561], [-2.518, -2.518, -3.561], [-2.518, 0.0, -3.561], [0.0, 0.0, -3.561], [-5.036, -3.777, -2.67], [-5.036, -1.259, -2.67], [-2.518, -3.777, -2.67], [-2.518, -1.259, -2.67], [-5.036, -6.294, -2.67], [-2.518, -6.294, -2.67], [-3.777, -6.294, -1.78], [-3.777, -3.777, -1.78], [-6.294, -6.294, -1.78], [-6.294, -3.777, -1.78], [-1.259, -1.259, -1.78], [-3.777, -1.259, -1.78], [-3.777, -5.036, -0.89], [-3.777, -2.518, -0.89], [-6.294, -5.036, -0.89], [-1.259, -2.518, -0.89], [-1.259, 0.0, -0.89], [-3.777, 0.0, -0.89], [-2.518, -7.553, 0.0], [-2.518, -5.036, 0.0], [-5.036, -7.553, 0.0], [-5.036, -5.036, 0.0], [-5.036, -2.518, 0.0], [-2.518, -2.518, 0.0], [-2.518, -6.294, 0.89], [-2.518, -3.777, 0.89], [-5.036, -6.294, 0.89], [-5.036, -3.777, 0.89], [-5.036, -1.259, 0.89], [-2.518, -1.259, 0.89], [-3.777, -1.259, 1.78], [-6.294, -6.294, 1.78], [-1.259, -1.259, 1.78], [-3.777, -6.294, 1.78], [-3.777, -3.777, 1.78], [-1.259, -3.777, 1.78], [-6.294, -7.553, 2.67], [-6.294, -5.036, 2.67], [-3.777, -7.553, 2.67], [-3.777, -5.036, 2.67], [-3.777, -2.518, 2.67], [-1.259, -2.518, 2.67], [-2.518, -2.518, 3.561], [-5.036, -7.553, 3.561], [-5.036, -2.518, 3.561], [-2.518, -7.553, 3.561], [-2.518, -5.036, 3.561], [-5.036, -5.036, 3.561], [-5.041, -1.257, 4.442], [-2.509, -1.257, 4.442], [-5.044, -3.779, 4.45], [-2.513, -3.778, 4.45], [-5.046, -6.294, 4.451], [-2.511, -6.294, 4.452], [-3.778, -6.294, 5.289], [-1.258, -1.264, 5.383], [-3.778, -3.778, 5.277], [-6.296, -3.78, 5.384], [-3.775, -1.257, 5.286], [-6.296, -6.296, 5.398], [-1.26, -0.004, 6.312], [-3.777, -5.032, 6.132], [-1.258, -2.522, 6.308], [-3.776, -2.518, 6.125], [-6.296, -5.034, 6.312], [-6.297, -7.559, 6.312], [-2.614, -5.03, 7.126], [-2.617, -2.522, 7.12], [-4.936, -2.521, 7.121], [-4.942, -5.03, 7.125], [0.094, -0.004, 7.128], [-2.613, -0.003, 7.128], [-2.967, -6.295, 7.932], [-4.582, -3.772, 7.935], [-4.589, -6.295, 7.927], [-2.967, -3.773, 7.94], [-2.971, -1.266, 7.928], [0.45, -1.265, 7.931], [-2.541, -6.293, 8.94], [-5.017, -6.293, 8.934], [-5.018, -3.776, 8.938], [-2.535, -3.775, 8.944], [-2.531, -1.273, 8.93], [-5.029, -1.272, 8.933], [-1.165, -1.541, 12.282], [-3.683, -6.073, 12.258], [-3.682, -3.052, 12.239], [-6.201, -7.583, 12.271], [-6.2, -4.564, 12.279], [-4.552, -1.541, 15.155], [-2.037, -6.074, 15.154], [-4.554, -4.562, 15.163], [-2.037, -3.052, 15.149], [-4.555, -7.585, 15.165], [-6.191, -4.568, 18.042], [-3.672, -3.057, 18.043], [-1.155, -1.547, 18.037], [-6.191, -7.59, 18.044], [-3.672, -6.079, 18.048], [-4.556, -4.576, 20.948], [-2.037, -3.066, 20.951], [-4.556, -1.555, 20.943], [-4.556, -7.598, 20.951], [-2.038, -6.087, 20.955], [-6.781, -7.319, -16.029], [-6.781, -10.341, -16.031], [-9.301, -11.851, -16.043], [-4.268, -8.83, -16.041], [-6.781, -13.362, -16.034], [-5.142, -7.322, -13.092], [-5.142, -10.342, -13.094], [-7.66, -11.856, -13.17], [-5.141, -13.364, -13.121], [-7.66, -8.832, -13.18], [-8.829, -13.837, -9.823], [-6.281, -13.842, -9.828], [-8.819, -11.337, -9.828], [-6.28, -11.332, -9.821], [-3.788, -8.81, -9.833], [-6.274, -8.81, -9.833], [-9.264, -13.843, -8.819], [-5.843, -13.847, -8.825], [-9.258, -11.328, -8.824], [-5.84, -8.81, -8.827], [-5.838, -11.327, -8.818], [-4.221, -8.81, -8.828], [-8.904, -12.586, -8.015], [-6.196, -7.546, -8.009], [-6.196, -12.589, -8.017], [-3.864, -7.547, -8.01], [-6.2, -10.072, -8.011], [-3.867, -10.074, -8.009], [-5.029, -7.551, -7.026], [-5.034, -10.068, -7.026], [-5.033, -12.584, -7.027], [-7.55, -12.589, -7.196], [-2.512, -7.546, -7.197], [-7.55, -10.075, -7.198], [-5.034, -8.81, -6.179], [-7.552, -13.85, -6.27], [-5.033, -11.329, -6.176], [-5.032, -13.844, -6.171], [-7.554, -11.33, -6.272], [-7.551, -8.811, -6.275], [-6.303, -8.811, -5.336], [-3.765, -8.811, -5.337], [-6.3, -13.843, -5.33], [-8.801, -13.843, -5.328], [-6.305, -11.332, -5.337], [-3.764, -11.328, -5.335], [-3.767, -10.07, -4.447], [-6.304, -10.072, -4.449], [-6.304, -7.55, -4.448], [-3.767, -7.551, -4.448], [-8.803, -12.583, -4.447], [-6.304, -12.586, -4.446], [-7.553, -12.589, -3.561], [-7.553, -10.071, -3.561], [-5.035, -12.589, -3.561], [-5.035, -10.071, -3.561], [-5.035, -7.553, -3.561], [-2.518, -7.553, -3.561], [-7.553, -11.33, -2.67], [-7.553, -8.812, -2.67], [-5.035, -11.33, -2.67], [-5.035, -8.812, -2.67], [-7.553, -13.848, -2.67], [-5.035, -13.848, -2.67], [-6.294, -13.848, -1.78], [-6.294, -11.33, -1.78], [-8.812, -13.848, -1.78], [-8.812, -11.33, -1.78], [-3.777, -8.812, -1.78], [-6.294, -8.812, -1.78], [-6.294, -12.589, -0.89], [-6.294, -10.071, -0.89], [-8.812, -12.589, -0.89], [-3.777, -10.071, -0.89], [-3.777, -7.553, -0.89], [-6.294, -7.553, -0.89], [-5.035, -15.106, 0.0], [-5.035, -12.589, 0.0], [-7.553, -15.106, 0.0], [-7.553, -12.589, 0.0], [-7.553, -10.071, 0.0], [-5.035, -10.071, 0.0], [-5.035, -13.848, 0.89], [-5.035, -11.33, 0.89], [-7.553, -13.848, 0.89], [-7.553, -11.33, 0.89], [-7.553, -8.812, 0.89], [-5.035, -8.812, 0.89], [-6.294, -8.812, 1.78], [-8.812, -13.848, 1.78], [-3.777, -8.812, 1.78], [-6.294, -13.848, 1.78], [-6.294, -11.33, 1.78], [-3.777, -11.33, 1.78], [-8.812, -15.106, 2.67], [-8.812, -12.589, 2.67], [-6.294, -15.106, 2.67], [-6.294, -12.589, 2.67], [-6.294, -10.071, 2.67], [-3.777, -10.071, 2.67], [-5.035, -10.071, 3.561], [-7.553, -15.106, 3.561], [-7.553, -10.071, 3.561], [-5.035, -15.106, 3.561], [-5.035, -12.589, 3.561], [-7.553, -12.589, 3.561], [-7.547, -8.81, 4.45], [-5.041, -8.81, 4.45], [-7.548, -11.331, 4.441], [-5.047, -11.331, 4.442], [-7.539, -13.848, 4.443], [-5.046, -13.848, 4.442], [-6.292, -13.848, 5.385], [-3.776, -8.81, 5.279], [-6.298, -11.327, 5.384], [-8.815, -11.33, 5.285], [-6.295, -8.812, 5.383], [-8.81, -13.847, 5.284], [-3.778, -7.554, 6.132], [-6.295, -12.586, 6.312], [-3.778, -10.069, 6.126], [-6.297, -10.069, 6.309], [-8.813, -12.586, 6.134], [-8.812, -15.107, 6.135], [-4.942, -12.586, 7.128], [-4.939, -10.07, 7.121], [-7.655, -10.067, 7.122], [-7.65, -12.586, 7.128], [-2.614, -7.56, 7.127], [-4.943, -7.561, 7.125], [-4.586, -13.848, 7.94], [-8.009, -11.324, 7.928], [-8.004, -13.848, 7.942], [-4.588, -11.324, 7.932], [-4.587, -8.819, 7.936], [-2.972, -8.817, 7.941], [-5.018, -13.848, 8.945], [-7.573, -13.846, 8.948], [-7.569, -11.317, 8.932], [-5.029, -11.317, 8.935], [-5.023, -8.814, 8.94], [-7.572, -8.814, 8.945], [-3.683, -9.093, 12.255], [-6.2, -13.625, 12.283], [-6.2, -10.602, 12.281], [-8.718, -15.136, 12.226], [-8.718, -12.115, 12.236], [-7.073, -9.096, 15.154], [-4.552, -13.628, 15.155], [-7.072, -12.117, 15.15], [-4.553, -10.607, 15.161], [-7.072, -15.138, 15.146], [-8.707, -12.122, 18.044], [-6.191, -10.611, 18.042], [-3.672, -9.1, 18.048], [-8.707, -15.143, 18.04], [-6.19, -13.632, 18.038], [-7.073, -12.129, 20.953], [-4.556, -10.619, 20.95], [-7.074, -9.108, 20.955], [-7.073, -15.15, 20.95], [-4.556, -13.64, 20.945]]}, "structure_relaxed_in_r2scan": {"lattice_angstrom": [[-5.035, 0.0, 0.0], [-5.035, -15.106, 0.0], [0.63, -0.275, 39.867]], "species": ["Cd", "Cd", "Cd", "Cd", "Cd", "Cd", "Cd", "Cd", "Cd", "Cd", "H", "H", "H", "H", "H", "H", "C", "C", "C", "C", "C", "C", "C", "C", "C", "C", "C", "C", "C", "C", "C", "C", "C", "C", "C", "C", "C", "C", "C", "C", "C", "C", "C", "C", "C", "C", "C", "C", "C", "C", "C", "C", "C", "C", "C", "C", "C", "C", "C", "C", "C", "C", "C", "C", "C", "C", "C", "C", "C", "C", "C", "C", "C", "C", "C", "C", "C", "C", "C", "C", "C", "C", "C", "C", "C", "C", "C", "C", "C", "C", "C", "C", "C", "C", "C", "C", "C", "C", "C", "C", "C", "C", "C", "C", "C", "C", "C", "C", "C", "C", "C", "C", "C", "C", "C", "C", "C", "C", "C", "C", "C", "C", "C", "C", "C", "C", "C", "C", "C", "C", "C", "C", "C", "C", "C", "C", "H", "H", "H", "H", "H", "H", "Cd", "Cd", "Cd", "Cd", "Cd", "Cd", "Cd", "Cd", "Cd", "Cd", "Cd", "Cd", "Cd", "Cd", "Cd", "Cd", "Cd", "Cd", "Cd", "Cd", "Cd", "Cd", "Cd", "Cd", "Cd", "Cd", "Cd", "Cd", "Cd", "Cd", "H", "H", "H", "H", "H", "H", "C", "C", "C", "C", "C", "C", "C", "C", "C", "C", "C", "C", "C", "C", "C", "C", "C", "C", "C", "C", "C", "C", "C", "C", "C", "C", "C", "C", "C", "C", "C", "C", "C", "C", "C", "C", "C", "C", "C", "C", "C", "C", "C", "C", "C", "C", "C", "C", "C", "C", "C", "C", "C", "C", "C", "C", "C", "C", "C", "C", "C", "C", "C", "C", "C", "C", "C", "C", "C", "C", "C", "C", "C", "C", "C", "C", "C", "C", "C", "C", "C", "C", "C", "C", "C", "C", "C", "C", "C", "C", "C", "C", "C", "C", "C", "C", "C", "C", "C", "C", "C", "C", "C", "C", "C", "C", "C", "C", "C", "C", "C", "C", "C", "C", "C", "C", "C", "C", "C", "C", "H", "H", "H", "H", "H", "H", "Cd", "Cd", "Cd", "Cd", "Cd", "Cd", "Cd", "Cd", "Cd", "Cd", "Cd", "Cd", "Cd", "Cd", "Cd", "Cd", "Cd", "Cd", "Cd", "Cd"], "cartesian_positions_angstrom": [[-4.292, 0.264, -15.96], [-4.292, -2.758, -15.961], [-6.808, -4.268, -15.936], [-1.772, -1.247, -15.938], [-4.292, -5.779, -15.959], [-2.626, 0.204, -13.009], [-2.626, -2.818, -13.008], [-5.143, -4.328, -12.971], [-2.626, -5.839, -13.004], [-5.142, -1.307, -12.97], [-6.278, -6.297, -9.836], [-3.801, -6.295, -9.834], [-6.27, -3.778, -9.833], [-3.791, -3.773, -9.839], [-1.237, -1.256, -9.836], [-3.792, -1.257, -9.847], [-5.851, -6.299, -8.828], [-4.229, -6.298, -8.826], [-5.841, -3.78, -8.826], [-4.222, -1.257, -8.84], [-4.219, -3.776, -8.831], [-0.808, -1.256, -8.828], [-6.207, -5.038, -8.019], [-3.873, 0.003, -8.027], [-3.869, -5.036, -8.02], [-1.172, 0.002, -8.022], [-3.868, -2.513, -8.025], [-1.166, -2.518, -8.023], [-2.524, 0.001, -7.219], [-2.518, -2.517, -7.218], [-2.521, -5.035, -7.212], [-5.038, -5.04, -7.029], [-0.003, 0.002, -7.03], [-5.034, -2.523, -7.03], [-2.516, -1.258, -6.292], [-5.038, -6.296, -6.175], [-2.518, -3.774, -6.288], [-2.522, -6.291, -6.281], [-5.037, -3.781, -6.177], [-5.036, -1.26, -6.184], [-3.764, -1.256, -5.347], [-1.271, -1.258, -5.344], [-3.767, -6.29, -5.336], [-6.31, -6.291, -5.338], [-3.763, -3.773, -5.341], [-1.274, -3.777, -5.34], [-1.273, -2.516, -4.452], [-3.762, -2.512, -4.453], [-3.762, 0.0, -4.452], [-1.273, 0.0, -4.452], [-6.308, -5.033, -4.448], [-3.763, -5.03, -4.449], [-5.036, -5.036, -3.561], [-5.036, -2.518, -3.561], [-2.518, -5.036, -3.561], [-2.518, -2.518, -3.561], [-2.518, 0.0, -3.561], [0.0, 0.0, -3.561], [-5.036, -3.777, -2.67], [-5.036, -1.259, -2.67], [-2.518, -3.777, -2.67], [-2.518, -1.259, -2.67], [-5.036, -6.294, -2.67], [-2.518, -6.294, -2.67], [-3.777, -6.294, -1.78], [-3.777, -3.777, -1.78], [-6.294, -6.294, -1.78], [-6.294, -3.777, -1.78], [-1.259, -1.259, -1.78], [-3.777, -1.259, -1.78], [-3.777, -5.036, -0.89], [-3.777, -2.518, -0.89], [-6.294, -5.036, -0.89], [-1.259, -2.518, -0.89], [-1.259, 0.0, -0.89], [-3.777, 0.0, -0.89], [-2.518, -7.553, 0.0], [-2.518, -5.036, 0.0], [-5.036, -7.553, 0.0], [-5.036, -5.036, 0.0], [-5.036, -2.518, 0.0], [-2.518, -2.518, 0.0], [-2.518, -6.294, 0.89], [-2.518, -3.777, 0.89], [-5.036, -6.294, 0.89], [-5.036, -3.777, 0.89], [-5.036, -1.259, 0.89], [-2.518, -1.259, 0.89], [-3.777, -1.259, 1.78], [-6.294, -6.294, 1.78], [-1.259, -1.259, 1.78], [-3.777, -6.294, 1.78], [-3.777, -3.777, 1.78], [-1.259, -3.777, 1.78], [-6.294, -7.553, 2.67], [-6.294, -5.036, 2.67], [-3.777, -7.553, 2.67], [-3.777, -5.036, 2.67], [-3.777, -2.518, 2.67], [-1.259, -2.518, 2.67], [-2.518, -2.518, 3.561], [-5.036, -7.553, 3.561], [-5.036, -2.518, 3.561], [-2.518, -7.553, 3.561], [-2.518, -5.036, 3.561], [-5.036, -5.036, 3.561], [-5.042, -1.259, 4.452], [-2.508, -1.259, 4.452], [-5.043, -3.776, 4.45], [-2.507, -3.777, 4.45], [-5.044, -6.294, 4.449], [-2.508, -6.294, 4.449], [-3.776, -6.295, 5.29], [-1.258, -1.259, 5.395], [-3.775, -3.779, 5.292], [-6.293, -3.775, 5.393], [-3.775, -1.263, 5.295], [-6.293, -6.294, 5.393], [-1.255, 0.002, 6.32], [-3.775, -5.038, 6.143], [-1.255, -2.518, 6.322], [-3.774, -2.522, 6.144], [-6.291, -5.034, 6.32], [-6.293, -7.553, 6.321], [-2.604, -5.031, 7.13], [-2.603, -2.519, 7.132], [-4.944, -2.519, 7.134], [-4.944, -5.032, 7.133], [0.094, -0.001, 7.131], [-2.607, -0.002, 7.126], [-2.968, -6.292, 7.933], [-4.586, -3.776, 7.948], [-4.591, -6.293, 7.943], [-2.963, -3.775, 7.946], [-2.963, -1.26, 7.941], [0.45, -1.26, 7.944], [-2.54, -6.291, 8.94], [-5.02, -6.293, 8.95], [-5.012, -3.774, 8.957], [-2.537, -3.773, 8.954], [-2.537, -1.262, 8.95], [-5.012, -1.26, 8.953], [-1.17, -1.513, 12.126], [-3.689, -6.045, 12.099], [-3.689, -3.024, 12.096], [-6.206, -7.556, 12.132], [-6.206, -4.535, 12.128], [-4.541, -1.57, 15.077], [-2.025, -6.102, 15.06], [-4.541, -4.591, 15.079], [-2.025, -3.08, 15.058], [-4.541, -7.612, 15.08], [-6.19, -4.549, 18.008], [-3.67, -3.038, 18.031], [-1.154, -1.528, 18.006], [-6.19, -7.57, 18.01], [-3.67, -6.059, 18.032], [-4.536, -4.596, 20.945], [-2.016, -3.085, 20.969], [-4.536, -1.574, 20.943], [-4.536, -7.617, 20.945], [-2.016, -6.106, 20.971], [-6.808, -7.289, -15.935], [-6.808, -10.31, -15.936], [-9.328, -11.821, -15.958], [-4.292, -8.8, -15.957], [-6.808, -13.331, -15.938], [-5.143, -7.35, -12.971], [-5.143, -10.371, -12.97], [-7.661, -11.882, -13.004], [-5.142, -13.392, -12.972], [-7.662, -8.86, -13.003], [-8.834, -13.846, -9.845], [-6.276, -13.847, -9.84], [-8.839, -11.331, -9.842], [-6.279, -11.328, -9.839], [-3.805, -8.816, -9.833], [-6.281, -8.811, -9.842], [-9.263, -13.844, -8.837], [-5.849, -13.845, -8.832], [-9.267, -11.329, -8.834], [-5.854, -8.811, -8.834], [-5.853, -11.327, -8.83], [-4.233, -8.816, -8.825], [-8.908, -12.587, -8.022], [-6.21, -7.556, -8.017], [-6.207, -12.588, -8.02], [-3.871, -7.558, -8.017], [-6.208, -10.067, -8.018], [-3.87, -10.075, -8.018], [-5.041, -7.555, -7.026], [-5.039, -10.07, -7.027], [-5.038, -12.586, -7.028], [-7.558, -12.589, -7.216], [-2.523, -7.552, -7.206], [-7.557, -10.075, -7.208], [-5.04, -8.813, -6.173], [-7.555, -13.848, -6.29], [-5.038, -11.329, -6.176], [-5.036, -13.846, -6.178], [-7.553, -11.335, -6.283], [-7.558, -8.814, -6.282], [-6.313, -8.81, -5.336], [-3.768, -8.815, -5.336], [-6.31, -13.848, -5.343], [-8.798, -13.847, -5.342], [-6.309, -11.333, -5.336], [-3.766, -11.334, -5.34], [-3.762, -10.076, -4.451], [-6.308, -10.071, -4.451], [-6.308, -7.55, -4.45], [-3.762, -7.552, -4.451], [-8.798, -12.591, -4.449], [-6.308, -12.593, -4.449], [-7.553, -12.589, -3.561], [-7.553, -10.071, -3.561], [-5.035, -12.589, -3.561], [-5.035, -10.071, -3.561], [-5.035, -7.553, -3.561], [-2.518, -7.553, -3.561], [-7.553, -11.33, -2.67], [-7.553, -8.812, -2.67], [-5.035, -11.33, -2.67], [-5.035, -8.812, -2.67], [-7.553, -13.848, -2.67], [-5.035, -13.848, -2.67], [-6.294, -13.848, -1.78], [-6.294, -11.33, -1.78], [-8.812, -13.848, -1.78], [-8.812, -11.33, -1.78], [-3.777, -8.812, -1.78], [-6.294, -8.812, -1.78], [-6.294, -12.589, -0.89], [-6.294, -10.071, -0.89], [-8.812, -12.589, -0.89], [-3.777, -10.071, -0.89], [-3.777, -7.553, -0.89], [-6.294, -7.553, -0.89], [-5.035, -15.106, 0.0], [-5.035, -12.589, 0.0], [-7.553, -15.106, 0.0], [-7.553, -12.589, 0.0], [-7.553, -10.071, 0.0], [-5.035, -10.071, 0.0], [-5.035, -13.848, 0.89], [-5.035, -11.33, 0.89], [-7.553, -13.848, 0.89], [-7.553, -11.33, 0.89], [-7.553, -8.812, 0.89], [-5.035, -8.812, 0.89], [-6.294, -8.812, 1.78], [-8.812, -13.848, 1.78], [-3.777, -8.812, 1.78], [-6.294, -13.848, 1.78], [-6.294, -11.33, 1.78], [-3.777, -11.33, 1.78], [-8.812, -15.106, 2.67], [-8.812, -12.589, 2.67], [-6.294, -15.106, 2.67], [-6.294, -12.589, 2.67], [-6.294, -10.071, 2.67], [-3.777, -10.071, 2.67], [-5.035, -10.071, 3.561], [-7.553, -15.106, 3.561], [-7.553, -10.071, 3.561], [-5.035, -15.106, 3.561], [-5.035, -12.589, 3.561], [-7.553, -12.589, 3.561], [-7.544, -8.812, 4.449], [-5.045, -8.812, 4.45], [-7.544, -11.33, 4.452], [-5.043, -11.33, 4.452], [-7.543, -13.848, 4.449], [-5.044, -13.848, 4.45], [-6.294, -13.847, 5.391], [-3.777, -8.811, 5.291], [-6.294, -11.328, 5.395], [-8.811, -11.329, 5.294], [-6.295, -8.812, 5.393], [-8.811, -13.848, 5.288], [-3.778, -7.552, 6.142], [-6.293, -12.59, 6.32], [-3.778, -10.069, 6.143], [-6.293, -10.068, 6.322], [-8.813, -12.592, 6.138], [-8.812, -15.106, 6.137], [-4.944, -12.584, 7.131], [-4.946, -10.068, 7.134], [-7.642, -10.068, 7.13], [-7.644, -12.585, 7.127], [-2.607, -7.554, 7.129], [-4.945, -7.553, 7.133], [-4.59, -13.846, 7.94], [-8.004, -11.327, 7.939], [-8.002, -13.847, 7.933], [-4.591, -11.326, 7.947], [-4.592, -8.81, 7.949], [-2.969, -8.811, 7.941], [-5.016, -13.845, 8.949], [-7.577, -13.847, 8.942], [-7.578, -11.326, 8.948], [-5.018, -11.325, 8.956], [-5.019, -8.812, 8.957], [-7.578, -8.812, 8.95], [-3.689, -9.066, 12.098], [-6.206, -13.598, 12.126], [-6.206, -10.577, 12.128], [-8.724, -15.109, 12.099], [-8.724, -12.087, 12.094], [-7.06, -9.124, 15.061], [-4.541, -13.655, 15.076], [-7.06, -12.145, 15.059], [-4.541, -10.634, 15.077], [-7.06, -15.166, 15.058], [-8.706, -12.102, 18.03], [-6.19, -10.592, 18.009], [-3.67, -9.08, 18.032], [-8.706, -15.123, 18.03], [-6.19, -13.613, 18.007], [-7.052, -12.149, 20.97], [-4.536, -10.638, 20.945], [-7.052, -9.128, 20.972], [-7.052, -15.17, 20.968], [-4.536, -13.66, 20.944]]}}], "notes_on_the_results": {"notes": ["at hole barriers under 0.59 eV the Fermi level is inside r²SCAN's own valence band, whose holes may hold the barrier up"]}, "run_times": ["structure search with the learned potential PET-MAD, 2 runs (162 to 218 atoms): 1,231 to 2,260 s each on 16 vCPUs (AMD EPYC).", "r²SCAN relaxation in our DFT code, 2 runs (162 to 218 atoms): 396 to 593 s each on 16 vCPUs (Intel Xeon).", "r²SCAN single point in our DFT code (218 atoms): 1,253 s on 16 vCPUs (Intel Xeon).", "relaxation with the learned potential PET-MAD (324 atoms): 53 s on 16 vCPUs (Intel Xeon).", "r²SCAN relaxation in our DFT code (324 atoms): 1,776 s on 16 vCPUs (Intel Xeon).", "r²SCAN single point in our DFT code (324 atoms): 610 s on 16 vCPUs (Intel Xeon)."]}